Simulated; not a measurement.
{"material": "amorphous SiO₂/largely crystalline HfO₂ with an oxide layer of 75% Ba and 25% Ca", "family": "dipole layers between amorphous silica and largely crystalline hafnia", "design": {"dopant": "Ca", "codopant": "Ba", "share": 75}, "added_cations_1e14_per_cm2": {"Ba": 5.44, "Ca": 1.81}, "method": "Learned potentials made this structure. NEP89 quenched the two films, and PET-MAD relaxed them, and then, with every mass set to 25 u, melted the middle of the stack at 5000 K, held it at 3200 K for 4.5 ps, cooled it to 1400 K in 9 ps and then to 100 K, and relaxed it. r²SCAN at 500 eV (PAW, Γ point, dipole correction) then relaxed it for up to 12 steps, towards 0.12 eV/Å. Atoms tagged 0 stayed where the potentials put them, and those tagged 2 moved as one body. The undoped stacks' and crystalline oxides' values were calculated beforehand in the DFT code, with the same PAW files. A threshold shift is the vacuum step of a blank, which is the same stack with a layer of HfO₂, less this stack's.", "check_against_measurements": "This method missed its check: for six elements, differences between mean shifts were 0.32 V off, where 0.25 was allowed and predicting no change gives 0.44. That supports a large change's direction, and not its size. The other quantities are unchecked. No measured shift was compared for Ba. No measured shift was compared for Ca.", "limits": "There is no silicon channel, gate metal or fixed charge, and the layer was put at the interface by hand. The potentials have no explicit long-range electrostatics. PET-MAD's energies favour large dipoles more than r²SCAN's do, so it probably exaggerates differences between layers. The slab's free faces can set its gap. The melt's height is fixed by an assumed volume for each oxide, which the added thickness mostly repeats.", "note": "This is one small glass. Its step scatters from glass to glass by 0.6 to 1.2 V, depending on the layer, so only the mean of many is a prediction. A state's shares are as the DFT code divides it among the atoms, and another division would give other shares.", "zero_of_the_shifts": "The blank only adds HfO₂ to HfO₂, which should shift nothing, yet its vacuum step lies 0.26 ± 0.05 V from that of the stack with no layer, for an unknown cause. So the zero of these shifts is unsure by about that much, and those from the blank were mostly more negative than the measured ones.", "threshold_shift_of_all_cells_V": {"mean": -1.33, "standard_error": 0.085, "cells": 128, "mean_from_the_stack_with_no_layer": -1.065}, "r2SCAN": {"vacuum_step_hafnia_less_silica_eV": 1.481, "slab_gap_eV": 2.607, "highest_filled_state_shares": {"O": 0.95, "Si": 0.0, "Hf": 0.05, "Ba": 0.0, "Ca": 0.0}, "lowest_empty_state_shares": {"O": 0.66, "Si": 0.18, "Hf": 0.0, "Ba": 0.15, "Ca": 0.01}, "threshold_shift_V": -3.006, "largest_force_left_eV_per_angstrom": 0.128, "dopants": {"Ba": {"effective_coordination_number": 4.53, "oxygen_bond_angstrom": 2.67, "share_of_its_oxygens_on_Si": 0.75, "share_of_its_oxygens_on_Hf": 0.46}, "Ca": {"effective_coordination_number": 5.05, "oxygen_bond_angstrom": 2.296, "share_of_its_oxygens_on_Si": 0.2, "share_of_its_oxygens_on_Hf": 0.9}}, "Si_O_Si_bridges": 40, "oxygens_on_one_Si": 16, "O_O_bonds": 0}, "structure_from_the_learned_potentials": {"cell_angstrom": [10.5, 10.5, 29.0], "elements": "O Si Si O O O Si O O O O Si O Si Si O Si Si O O O Si Si O O O O O O O O O Si O O O Si Si O O O Si O O O O Si O Si O Si O O O O Si O O Si Si O O Si Si O O Si O Si O O O Hf O O Hf O O Hf O O O Hf Hf Hf O O Hf O O Hf O O Hf O O O Hf O O O O O O Hf Hf O O O O O O O O O O O Hf Hf O O O O O O Hf Hf O O Hf O O Hf Hf Hf O O O O Hf O Hf Hf Hf O Ba Ba O O O Ca O O Ba Ba Ca Ba O O Ba", "tags": "1101111001111010111110111011011110010100000000110000011001111100100100001221221122211221221112221111111221112112122212211121221222112222211112211111111111111111", "positions_angstrom": [[1.143, 2.336, 9.429], [1.648, 7.92, 9.148], [0.545, 3.571, 8.612], [2.545, 0.729, 10.685], [0.092, 4.667, 9.705], [8.566, 1.932, 9.67], [6.401, 2.356, 13.196], [4.433, 6.752, 5.025], [5.133, 9.379, 5.521], [2.332, 8.039, 14.803], [4.864, 5.518, 9.287], [10.046, 6.021, 10.369], [7.543, 1.572, 14.002], [8.955, 9.348, 6.662], [4.878, 10.274, 13.448], [5.259, 4.156, 5.081], [9.815, 5.519, 13.719], [3.622, 7.324, 15.469], [8.995, 4.15, 14.036], [5.965, 1.769, 9.748], [7.224, 2.829, 11.834], [8.358, 6.497, 7.915], [7.416, 7.624, 19.294], [5.669, 3.62, 13.857], [4.864, 9.904, 10.022], [4.256, 7.725, 7.462], [8.712, 6.462, 9.523], [10.076, 5.752, 11.964], [6.817, 6.023, 7.839], [6.188, 9.379, 13.67], [3.181, 6.194, 16.594], [5.342, 5.935, 18.122], [5.962, 0.243, 9.218], [9.848, 2.943, 7.638], [9.446, 10.3, 7.876], [8.901, 6.822, 13.95], [4.066, 5.213, 5.459], [3.467, 9.926, 10.814], [5.896, 3.523, 7.491], [5.955, 1.586, 5.566], [10.474, 4.151, 5.348], [6.244, 3.152, 5.945], [1.408, 8.662, 7.699], [2.59, 8.597, 5.458], [10.284, 9.016, 5.736], [8.441, 7.936, 7.235], [7.228, 2.646, 10.259], [2.532, 8.745, 10.212], [6.064, 0.06, 6.179], [7.864, 3.404, 5.759], [1.165, 8.214, 6.166], [2.559, 4.74, 5.011], [1.379, 4.453, 7.515], [7.488, 10.144, 9.528], [8.701, 6.788, 18.66], [1.242, 4.994, 5.963], [0.971, 6.608, 5.994], [2.48, 6.536, 8.994], [0.986, 1.302, 10.703], [8.968, 0.39, 9.297], [5.293, 1.224, 12.663], [7.093, 4.157, 9.704], [9.262, 3.897, 6.423], [3.867, 6.323, 8.252], [3.812, 9.526, 12.338], [5.434, 0.229, 7.679], [4.122, 8.143, 5.864], [0.432, 7.391, 10.084], [6.134, 4.733, 8.553], [9.126, 5.378, 7.065], [7.634, 10.082, 6.022], [3.843, 5.244, 7.058], [4.113, 7.524, 18.312], [5.559, 7.709, 22.172], [5.558, 10.432, 21.978], [0.258, 7.687, 18.734], [9.059, 7.708, 22.17], [7.311, 5.223, 23.933], [2.218, 10.107, 19.823], [1.972, 3.615, 18.208], [9.061, 10.432, 21.979], [0.308, 2.782, 23.983], [9.059, 3.93, 23.56], [9.282, 10.302, 19.78], [7.359, 2.412, 18.571], [3.808, 5.223, 23.933], [9.057, 2.458, 22.17], [1.581, 4.642, 16.414], [3.808, 8.031, 23.985], [7.308, 2.781, 23.989], [9.047, 2.475, 15.316], [0.669, 1.786, 12.157], [2.078, 8.501, 18.243], [9.06, 9.179, 23.562], [0.309, 8.031, 23.985], [0.31, 10.474, 23.936], [0.28, 6.381, 20.365], [1.996, 4.955, 19.822], [3.882, 0.92, 20.337], [0.28, 3.834, 20.153], [7.024, 6.434, 20.344], [5.854, 0.746, 18.235], [3.7, 3.844, 20.091], [0.308, 5.224, 23.933], [2.06, 3.929, 23.56], [9.035, 4.996, 19.849], [6.174, 8.322, 18.463], [4.032, 9.043, 19.696], [7.309, 10.472, 23.936], [0.444, 9.086, 20.223], [7.366, 1.084, 20.303], [9.061, 5.183, 21.976], [3.607, 6.395, 20.077], [2.06, 10.432, 21.978], [5.56, 5.183, 21.977], [5.56, 2.458, 22.173], [7.673, 8.997, 20.154], [5.56, 3.93, 23.56], [7.308, 6.594, 22.46], [9.07, 3.71, 18.342], [0.322, 1.162, 20.321], [7.288, 3.903, 20.082], [2.06, 2.457, 22.171], [10.281, 0.156, 10.271], [3.809, 2.782, 23.986], [3.809, 1.343, 22.461], [5.419, 4.812, 19.778], [7.31, 8.031, 23.987], [2.058, 5.183, 21.977], [2.059, 9.179, 23.561], [9.138, 1.196, 18.321], [7.533, 2.397, 16.514], [0.308, 6.593, 22.459], [5.56, 9.179, 23.562], [0.308, 1.343, 22.46], [2.058, 7.709, 22.169], [3.809, 10.473, 23.937], [0.23, 3.069, 16.342], [4.477, 8.345, 16.408], [0.272, 2.447, 18.632], [0.999, 5.886, 17.999], [7.308, 1.343, 22.462], [3.808, 6.594, 22.459], [5.724, 10.178, 19.879], [9.811, 0.666, 15.0], [2.902, 2.433, 13.601], [6.783, 9.947, 16.272], [3.109, 3.589, 15.757], [4.444, 6.517, 14.305], [5.614, 3.426, 18.205], [5.069, 4.525, 16.239], [1.856, 0.877, 18.292], [9.561, 9.138, 18.058], [6.625, 6.081, 13.126], [1.53, 10.139, 16.076], [3.782, 2.198, 18.476], [2.242, 7.011, 12.684], [3.96, 0.277, 14.66], [0.804, 5.399, 14.406], [8.907, 10.216, 12.995]]}, "structure_after_r2SCAN": {"cell_angstrom": [10.5, 10.5, 29.0], "elements": "O Si Si O O O Si O O O O Si O Si Si O Si Si O O O Si Si O O O O O O O O O Si O O O Si Si O O O Si O O O O Si O Si O Si O O O O Si O O Si Si O O Si Si O O Si O Si O O O Hf O O Hf O O Hf O O O Hf Hf Hf O O Hf O O Hf O O Hf O O O Hf O O O O O O Hf Hf O O O O O O O O O O O Hf Hf O O O O O O Hf Hf O O Hf O O Hf Hf Hf O O O O Hf O Hf Hf Hf O Ba Ba O O O Ca O O Ba Ba Ca Ba O O Ba", "tags": "1101111001111010111110111011011110010100000000110000011001111100100100001221221122211221221112221111111221112112122212211121221222112222211112211111111111111111", "positions_angstrom": [[1.143, 2.344, 9.403], [1.651, 7.901, 9.145], [0.545, 3.571, 8.612], [2.494, 0.674, 10.506], [0.072, 4.679, 9.708], [8.546, 1.94, 9.551], [6.074, 2.61, 12.945], [4.433, 6.752, 5.025], [5.133, 9.379, 5.521], [1.795, 8.6, 14.763], [4.864, 5.524, 9.273], [10.0, 6.04, 10.36], [6.925, 2.025, 14.163], [8.955, 9.348, 6.662], [4.654, 10.56, 13.382], [5.259, 4.156, 5.081], [9.404, 5.922, 13.632], [3.037, 7.948, 15.576], [8.444, 4.665, 14.028], [5.945, 1.785, 9.678], [7.293, 2.603, 11.781], [8.358, 6.497, 7.915], [6.728, 8.332, 19.361], [5.271, 3.978, 13.103], [4.874, 9.888, 10.054], [4.256, 7.725, 7.462], [8.695, 6.487, 9.498], [9.915, 5.847, 11.948], [6.817, 6.023, 7.839], [5.956, 9.672, 13.7], [2.522, 6.83, 16.674], [4.688, 6.671, 18.252], [5.946, 0.24, 9.228], [9.848, 2.943, 7.638], [9.446, 10.3, 7.876], [8.594, 7.312, 13.631], [4.066, 5.213, 5.459], [3.435, 9.928, 10.787], [5.896, 3.523, 7.491], [5.955, 1.586, 5.566], [10.474, 4.151, 5.348], [6.244, 3.152, 5.945], [1.408, 8.662, 7.699], [2.59, 8.597, 5.458], [10.284, 9.016, 5.736], [8.441, 7.936, 7.235], [7.228, 2.623, 10.201], [2.578, 8.677, 10.201], [6.064, 0.06, 6.179], [7.864, 3.404, 5.759], [1.165, 8.214, 6.166], [2.559, 4.74, 5.011], [1.379, 4.453, 7.515], [7.474, 10.146, 9.532], [8.007, 7.493, 18.723], [1.242, 4.994, 5.963], [0.971, 6.608, 5.994], [2.452, 6.51, 8.936], [0.995, 1.316, 10.684], [8.958, 0.387, 9.301], [5.058, 1.386, 12.426], [7.082, 4.152, 9.708], [9.262, 3.897, 6.423], [3.867, 6.323, 8.252], [3.664, 9.632, 12.351], [5.434, 0.229, 7.679], [4.122, 8.143, 5.864], [0.424, 7.385, 10.066], [6.134, 4.733, 8.553], [9.126, 5.378, 7.065], [7.634, 10.082, 6.022], [3.843, 5.244, 7.058], [3.424, 8.253, 18.456], [4.882, 8.428, 22.237], [4.881, 11.152, 22.044], [-0.413, 8.36, 18.783], [8.381, 8.428, 22.236], [6.633, 5.942, 23.998], [1.529, 10.821, 19.915], [1.338, 4.292, 18.279], [8.384, 11.151, 22.044], [-0.369, 3.501, 24.048], [8.381, 4.649, 23.625], [8.624, 10.989, 19.838], [6.706, 3.124, 18.657], [3.13, 5.942, 23.999], [8.38, 3.177, 22.236], [0.983, 5.247, 16.487], [3.131, 8.75, 24.05], [6.631, 3.5, 24.054], [8.432, 3.046, 15.409], [0.769, 1.88, 12.123], [1.418, 9.172, 18.314], [8.383, 9.898, 23.627], [-0.368, 8.75, 24.05], [-0.368, 11.193, 24.001], [-0.386, 7.068, 20.409], [1.335, 5.644, 19.911], [3.197, 1.626, 20.4], [-0.381, 4.522, 20.208], [6.326, 7.156, 20.412], [5.142, 1.468, 18.314], [3.044, 4.555, 20.171], [-0.37, 5.943, 23.999], [1.382, 4.648, 23.625], [8.39, 5.695, 19.922], [5.477, 9.058, 18.561], [3.347, 9.757, 19.81], [6.631, 11.191, 24.001], [-0.239, 9.766, 20.278], [6.692, 1.79, 20.35], [8.383, 5.902, 22.041], [2.904, 7.106, 20.149], [1.382, 11.151, 22.044], [4.882, 5.902, 22.042], [4.882, 3.177, 22.238], [7.026, 9.699, 20.209], [4.882, 4.649, 23.625], [6.631, 7.313, 22.525], [8.401, 4.408, 18.412], [-0.327, 1.846, 20.363], [6.64, 4.606, 20.167], [1.382, 3.177, 22.236], [10.248, 0.201, 10.294], [3.132, 3.501, 24.051], [3.131, 2.062, 22.527], [4.774, 5.514, 19.896], [6.632, 8.75, 24.052], [1.381, 5.902, 22.042], [1.382, 9.898, 23.626], [8.47, 1.886, 18.372], [6.88, 3.087, 16.569], [-0.369, 7.312, 22.524], [4.882, 9.899, 23.627], [-0.37, 2.062, 22.526], [1.381, 8.429, 22.234], [3.131, 11.192, 24.002], [-0.434, 3.721, 16.442], [3.773, 9.038, 16.519], [-0.392, 3.134, 18.687], [0.29, 6.555, 17.994], [6.631, 2.063, 22.527], [3.131, 7.313, 22.524], [5.044, 10.895, 19.964], [9.282, 1.277, 15.072], [2.749, 2.892, 13.67], [6.046, 10.71, 16.35], [2.558, 4.2, 15.798], [3.984, 7.079, 14.538], [4.966, 4.144, 18.306], [4.392, 5.327, 16.498], [1.198, 1.548, 18.331], [8.943, 9.834, 18.081], [6.188, 6.617, 13.312], [0.902, 10.701, 16.194], [3.131, 2.896, 18.571], [1.88, 7.304, 12.801], [3.794, 0.7, 14.568], [0.312, 5.856, 14.45], [8.434, 10.603, 13.163]]}, "run_times": ["melt and quench of 2 cells with the learned potential PET-MAD, 64 runs (160 atoms): 2,040 to 4,809 s each on 4 vCPUs (AMD EPYC, Intel Xeon).", "r²SCAN relaxation, 128 runs (160 atoms): 93 to 1,182 s each on 16 vCPUs (AMD EPYC, Intel Xeon).", "HSE06 single point, 4 runs (160 atoms): 399 to 710 s each on 16 vCPUs (AMD EPYC, Intel Xeon)."]}